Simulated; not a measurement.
{"formula": "Ac3Ga2CrO9", "space_group": "P-3m1", "property": "refractive index and optical absorption", "method": {"name": "r²SCAN+U by independent particles, moved to HSE06's gap, without excitons, local fields, phonons or spin–orbit coupling", "program": "dft", "known_error": "We have no test on magnets, and in our tests on 54 other crystals with direct gaps over 1.2 eV, it missed the refractive index measured below the gap by 3% on average."}, "notes": ["In a magnet one shift for all transitions is crude, and those within an ion's own shell, which colour many such crystals, are missing.", "The onsets share the error of HSE06's gap. In our tests on 44 magnetic insulators of 3d metals, HSE06 missed the measured gap, mostly an edge of absorption, by 0.7 eV on average, and was usually too wide.", "The remaining notes are on the crystal's structure and ground state.", "In our tests on oxides, the gap in r²SCAN with a U missed measured ones by 0.5 eV on average, and was about as often too wide as too narrow.", "r²SCAN+U can choose the wrong magnetic order, or give one to a crystal that really has none."], "caution": "Some of these results are doubtful; see the notes after them.", "structure": {"cell": {"a": 5.577, "c": 6.83}, "sites": [["Ga", "2d", "1/3", "2/3", 0.3338], ["Cr", "1a", 0, 0, 0], ["Ac", "1b", 0, 0, 0.5], ["Ac", "2d", "1/3", "2/3", 0.8342], ["O", "3f", 0.5, 0, 0.5], ["O", "6i", 0.1671, 0.8329, 0.1671]], "relaxed_in": "r²SCAN+U (U = 1 eV on Cr)", "starting_structure": "a calculated one from the Alexandria database"}, "values": {"refractive_index_at_long_wavelengths": 2.06, "electronic_permittivity": 4.23, "refractive_index_at_589_nm": 2.09, "birefringence_at_long_wavelengths": 0.001, "birefringence_at_589_nm": 0.001, "abbe_number": 49, "onset_of_direct_absorption_at_1_per_μm_eV": 5.84, "onset_above_band_gap_eV": 1.23, "onset_of_direct_absorption_at_10_per_μm_eV": 6.3, "direct_absorption_at_589_nm_per_μm": 0, "efficiency_of_an_ideal_solar_cell_0.5_μm_thick_by_direct_absorption_percent": 0.0}, "ground_state": {"method": "r²SCAN+U", "program": "dft", "energy_above_hull_meV_per_atom": 2, "magnetic_order": "antiferromagnetic"}, "notes_on_the_results": {"notes": ["Every transition is moved up by 1.45 eV, which makes the least direct gap 4.63 eV, as in HSE06. That is also its band gap, to within 0.02 eV.", "The transition across r²SCAN+U's least direct gap is forbidden or nearly so: its Kane energy 2|p|²/m is under 0.01 eV. The first transition at that point whose mean Kane energy is 1 eV or more lies 1.72 eV higher.", "Direct absorption that is under 1 per μm, but can still matter in a thick piece, begins at the least direct gap of 4.63 eV.", "Some polarisation reaches 1 per μm at 5.15 eV, but from 5.51 to 5.82 eV none does, and only at 5.86 eV do they all. By axis, it is first reached at 5.83 eV across c and 5.15 eV along c. In between, the strongest absorption falls back to 0.63 per μm, at 5.66 eV.", "Up to 12 eV, the mean ε₂, smoothed by 0.1 eV, has peaks of 2.5 at 6.9 eV, 4.9 at 8.0 eV, 6.7 at 9.5 eV and 7.0 at 11.3 eV.", "A weaker band lies below the main absorption, and the onset at 1 per μm may be either's."]}, "run_times": {"this_property": ["HSE06 single point with band energies (30 atoms, 12 k-points, bands at 3 k-points, spin-polarised): 67 s on 32 vCPUs (Intel Xeon).", "r²SCAN+U single point with independent-particle optics, 2 runs (30 atoms, 144 k-points, spin-polarised): 1.7 min (1 k-point for the optics, 127 empty bands) and 3.6 h (165 empty bands, k·p interpolation between the k-points) on 16 vCPUs (Intel Xeon).", "Together these used 59 vCPU-hours."]}}